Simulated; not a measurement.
{"formula": "Y3Ag3Al8", "space_group": "Immm", "property": "plasma frequency and Fermi velocity", "method": {"name": "r²SCAN", "program": "The DFT code and BoltzTraP2 26.3.1", "known_error": "In our tests on 28 metals, its plasma frequencies missed the measured ones by 13% in the median and were mostly too high, most of all in the magnets Fe and FeSn, at 1.7 and 2.6 times the measured."}, "notes": ["BoltzTraP2 interpolated the bands from 998 irreducible k-points. The sums over the Fermi surface are at 300 K, without spin–orbit coupling. The plasma frequency is Drude's, unscreened. All electrons are taken to have one mean free path λ, which isn't calculated. Correlations that make electrons heavier are left out."], "structure": {"cell": {"a": 4.387, "b": 9.695, "c": 12.72}, "sites": [["Y", "2a", 0, 0, 0], ["Y", "4i", 0, 0, 0.2976], ["Ag", "2d", 0.5, 0, 0.5], ["Ag", "4h", 0, 0.1988, 0.5], ["Al", "8l", 0, 0.2836, 0.1344], ["Al", "8l", 0, 0.366, 0.3407]], "relaxed_in": "r²SCAN", "starting_structure": "a calculated one from the Alexandria database"}, "values": {"plasma_frequency_eV": 2.52, "rms_fermi_velocity_1e5_m_per_s": 4.04, "resistivity_times_mean_free_path_1e-16_ohm_m2": 36.6, "lowest_plasma_frequency_eV": 2.14, "highest_plasma_frequency_eV": 2.77, "resistivity_times_mean_free_path_along_best_axis_1e-16_ohm_m2": 32.7, "resistivity_times_mean_free_path_along_worst_axis_1e-16_ohm_m2": 42.5}, "ground_state": {"method": "r²SCAN", "program": "dft", "energy_above_hull_meV_per_atom": 24, "magnetic_order": "none"}, "notes_on_the_results": {"notes": ["The plasma frequency is 2.77 eV along c, 2.60 along a and 2.14 along b, with a root mean square of 2.52. On their own k-mesh, these sums have 0.29 states per eV and atom at the Fermi level.", "The resistivity times λ is 32.7 × 10⁻¹⁶ Ω m² along c, 35.9 along a and 42.5 along b, with a harmonic mean of 36.6."]}, "run_times": {"this_property": ["r²SCAN single point with band energies, 7 runs (14 atoms, 160 k-points): from 8 s (bands at 54 k-points) to 31 s (bands at 998 k-points) on 16 vCPUs (AMD EPYC), summing to 2.0 min.", "BoltzTraP2, band interpolation and Boltzmann transport, 4 runs (14 atoms, 5 bands): from 4 s (54 irreducible k-points) to 6 s (998 irreducible k-points) on 4 vCPUs (Intel Xeon), summing to 20 s.", "Together these used 34 vCPU-minutes."]}}